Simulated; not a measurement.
{"formula": "GeAsP", "space_group": "P1", "property": "relaxed structure and formation energy", "method": {"name": "r²SCAN+rVV10", "program": "dft", "known_error": "On layered crystals in our tests, it missed measured formation enthalpies by 0.08 eV per atom and volumes by 1.9% on average. Its competing phases and elements may have used any of our builds. Put on one zero, their energies agreed within 0.13 meV per atom in nine of ten, but about one magnetic run in fifty ended in another state."}, "notes": ["A learned potential took the relaxation's first steps, and DFT finished it. No distortion of lower symmetry was looked for, except any that an order of spins or orbitals brings, so the crystal may be unstable against one.", "The hull is built from a list of measured and predicted phases of these elements, in the same method. Most of those were relaxed by a learned potential and then loosely by DFT, which in a few left the potential's cell as it was.", "A label such as Ge1 counts that element's sites, in the structure's order.", "Our list of phases has no other structure of this formula, so none was compared."], "caution": "Some of these results are doubtful; see the notes after them.", "values": {"formation_energy_eV_per_atom": 0.095, "energy_above_hull_meV_per_atom": 132, "cohesive_energy_eV_per_atom": 3.46, "band_gap_eV": 1.01, "gap_is_direct": false, "least_direct_gap_eV": 1.35, "density_g_per_cm3": 4.05, "volume_Å3_per_atom": 24.43, "magnetic_order": "none", "dimensions_of_bonding": 2, "is_polar": true, "nearest_neighbours_Å": {"P–P": 2.22, "As–P": 2.32, "Ge–P": 2.35}, "neighbours": {"Ge1": "1 P at 2.42 Å, 1 Ge at 2.47 Å and 1 As at 2.52 Å [1 more P at 3.35 Å]", "Ge2": "1 P at 2.35 Å, 2 As at 2.42 and 2.47 Å and 1 Ge at 2.47 Å [GePAs₂, with angles of 104, 107 and 114°]", "As1": "1 P at 2.32 Å and 2 Ge at 2.42 and 2.52 Å", "As2": "2 P at 2.36 and 2.37 Å and 1 Ge at 2.47 Å", "P1": "1 P at 2.22 Å, 1 Ge at 2.35 Å and 1 As at 2.37 Å", "P2": "1 P at 2.22 Å, 2 As at 2.32 and 2.36 Å and 1 Ge at 2.42 Å"}, "lowest_mixture_of_other_formulas": [{"formula": "GeAs", "space_group": "C2/m", "share_of_atoms": 0.667, "formation_energy_eV_per_atom": -0.056, "structure_is_from": "the Materials Project"}, {"formula": "P", "share_of_atoms": 0.333}], "energy_above_that_mixture_meV_per_atom": 132}, "structure": {"cell": {"a": 4.947, "b": 5.004, "c": 6.799, "alpha": 108.84, "beta": 111.15, "gamma": 91.57}, "sites": [["Ge", "1a", 0, 0, 0], ["Ge", "1a", 0.4585, 0.9395, 0.2764], ["As", "1a", 0.6772, 0.6369, 0.0383], ["As", "1a", 0.7731, 0.404, 0.5386], ["P", "1a", 0.4118, 0.7076, 0.5156], ["P", "1a", 0.9799, 0.4349, 0.2819]], "relaxed_in": "r²SCAN+rVV10", "before_relaxation": {"source": "a calculated one from the Alexandria database", "space_group": "P1", "cell": {"a": 5.025, "b": 5.082, "c": 6.969, "alpha": 108.78, "beta": 110.97, "gamma": 91.71}, "sites": [["Ge", "1a", 0, 0, 0], ["Ge", "1a", 0.4595, 0.9392, 0.2733], ["As", "1a", 0.6832, 0.6366, 0.0404], ["As", "1a", 0.7721, 0.4074, 0.5335], ["P", "1a", 0.4123, 0.7051, 0.5092], ["P", "1a", 0.9837, 0.4352, 0.2807]]}}, "notes_on_the_results": {"notes": ["The strongest bonds, judged by their lengths, form layers, and the shortest contact between those is Ge–P at 3.35 Å.", "The formation energy is relative to diamond Ge, grey As and black P (measured enthalpies usually start from red P or else from white P, which lies higher).", "No moments survive from a start with parallel spins.", "The band gap is indirect, from Γ to a point near k = (0.18, 0.15, −0.66). The least direct gap lies at a point near k = (0.24, −0.24, 0.04). Here k is in the reciprocal axes of the conventional cell.", "At its size, the gap in r²SCAN+rVV10 is typically 20 to 40% too narrow, by our tests, and can be under half the real one."]}, "run_times": {"relaxation_and_ground_state": ["The learned potential PET-MAD, first guess at the structure, which DFT may not use (6 atoms): 16 s on 4 vCPUs (Intel Xeon).", "r²SCAN+rVV10 single point (6 atoms, 72 k-points, spin-polarised): 18 s on 4 vCPUs (Intel Xeon).", "r²SCAN+rVV10 relaxation, 3 runs (6 atoms): from 14 s (72 k-points, 10 steps) to 33 s (300 k-points, 7 steps) on 16 vCPUs (Intel Xeon), summing to 65 s.", "r²SCAN+rVV10 single point with band energies (6 atoms, 72 k-points, bands at 260 k-points): 8 s on 16 vCPUs (Intel Xeon).", "r²SCAN+rVV10 single point with band energies, 2 runs (6 atoms, 72 k-points): 11 s (bands at 30 k-points) and 29 s (bands at 90 k-points) on 4 vCPUs (Intel Xeon).", "Together these used 24 vCPU-minutes."]}}